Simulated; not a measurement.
{"material": "amorphous Si₅₆W₄₄", "nominal_atomic_percent": {"Si": 56.0, "W": 44.0}, "how_its_cells_were_made": "The learned potential PET-MAD-S 1.6 cooled 6 melts of about 100 atoms (starting temperature 2300 to 2600 K) at 25 to 28 K/ps, with its pressure corrected to DFT's, to 45% of their starting temperature, and then to 300 K in a few ps. VASP, in r²SCAN at one k-point, without spin, then relaxed each glass's atoms and volume at 0 K. So fast a quench leaves more disorder than a real glass has, and the composition may really crystallise or unmix.", "cell": "Number 3 of 6. One cell's values scatter about the glass's.", "atoms_in_the_cell": {"Si": 56, "W": 44}, "structure": {"method": "A learned potential's quench, relaxed in r²SCAN by VASP.", "cubic_cell_side_angstrom": 11.424, "positions_angstrom": {"Si": [[6.61, 8.26, 6.11], [6.54, 0.36, 6.74], [10.21, 6.67, 0.81], [0.39, 10.38, 7.02], [6.52, 6.17, 10.96], [1.96, 5.84, 9.18], [6.01, 4.74, 7.16], [7.88, 8.69, 10.21], [1.7, 1.09, 10.43], [8.56, 1.42, 4.93], [4.4, 2.06, 2.94], [6.55, 3.27, 1.54], [3.01, 4.48, 10.87], [2.21, 9.03, 3.21], [5.47, 9.12, 9.68], [10.09, 8.61, 2.48], [1.4, 9.89, 0.59], [8.02, 10.06, 1.8], [1.83, 0.98, 6.9], [0.22, 3.29, 7.31], [8.21, 5.27, 1.63], [7.53, 1.09, 9.91], [4.06, 5.86, 7.96], [6.39, 0.12, 0.69], [7.17, 10.57, 4.27], [5.18, 7.85, 0.74], [7.21, 4.67, 9.22], [3.31, 8.09, 6.7], [10.63, 4.69, 10.79], [11.17, 0.17, 1.27], [10.25, 2.06, 10.43], [10.58, 2.47, 3.79], [8.04, 3.29, 6.42], [0.72, 3.03, 0.56], [1.37, 5.51, 3.05], [3.45, 3.4, 6.45], [4.06, 10.62, 0.52], [8.65, 5.63, 7.44], [9.29, 10.32, 5.85], [11.2, 6.59, 5.63], [4.13, 1.71, 0.29], [4.17, 4.61, 1.58], [3.54, 10.91, 3.02], [9.41, 6.03, 3.84], [1.17, 3.45, 5.15], [9.61, 11.02, 9.63], [5.75, 4.97, 3.62], [2.72, 6.5, 0.67], [0.79, 11.22, 3.5], [9.0, 2.42, 1.93], [10.36, 8.45, 9.03], [2.92, 8.64, 8.93], [3.72, 2.53, 9.25], [1.56, 3.1, 2.7], [6.38, 7.22, 3.1], [3.07, 11.03, 8.74]], "W": [[6.37, 2.52, 8.22], [11.32, 1.06, 8.42], [0.88, 7.63, 1.83], [7.39, 5.95, 5.38], [10.2, 9.41, 0.13], [8.88, 0.55, 0.49], [9.68, 11.14, 3.32], [0.77, 10.19, 9.49], [2.04, 7.18, 4.78], [1.91, 5.26, 6.71], [3.35, 4.32, 4.04], [4.63, 6.27, 5.62], [9.24, 7.97, 6.83], [5.6, 2.88, 5.27], [7.88, 7.69, 1.08], [8.38, 3.6, 11.18], [3.92, 6.84, 2.82], [10.56, 4.38, 2.22], [4.2, 1.18, 7.17], [1.03, 3.45, 9.64], [5.64, 9.64, 2.35], [10.22, 4.31, 5.53], [4.16, 6.83, 10.13], [9.5, 3.61, 8.55], [5.35, 3.74, 10.83], [7.78, 9.88, 8.0], [8.31, 8.42, 4.12], [8.99, 6.44, 9.96], [6.87, 1.25, 2.91], [4.6, 8.86, 4.68], [2.39, 10.23, 5.44], [11.25, 9.04, 4.74], [5.0, 9.86, 7.32], [0.92, 8.08, 7.37], [2.14, 0.87, 1.52], [8.8, 0.89, 7.41], [6.59, 7.04, 8.3], [11.06, 0.78, 5.55], [1.04, 7.75, 10.5], [7.94, 3.75, 3.84], [2.43, 1.46, 4.46], [11.05, 5.87, 8.23], [5.14, 0.32, 9.91], [5.06, 0.19, 4.78]]}}, "density": {"method": "The volume that VASP's r²SCAN gave after the learned potential's quench.", "known_error": "Against 31 measured amorphous metals it was 3% high on average, and its root-mean-square error in a change was 9%.", "g_per_cm3": 10.8}, "resistivity": {"method": "Calculated by the Kubo–Greenwood formula, in r²SCAN without spin, by our plane-wave PAW DFT code, at 500 eV on a shifted 3×3×3 mesh. The formula's delta function is broadened to a half-width of 0.1 eV at 1/e of its height. The conductivity is averaged over the axes. The structure is VASP's relaxed one, with no thermal motion, so the temperature enters only by the Fermi function. Spin–orbit coupling, localisation beyond the cell, and a real sample's impurities, voids and surfaces are left out.", "known_error": "Our check covered only alloys that are at least half metal, which this isn't. One paper's six films of Ta, W or Mo, with over half Si and N, came out at 0.4 to 1.1 of their measured values.", "at_300_k_microohm_cm": 264.0, "at_other_broadenings_microohm_cm": {"0.05 eV": 246.0, "0.2 eV": 248.0, "0.4 eV": 224.0}}, "density_of_states": {"method": "Our sums over the same levels, in r²SCAN without spin, by our plane-wave PAW DFT code, each broadened by exp(−x²/s²) with s = 0.15 eV, and counting both spins.", "known_error": "It wasn't checked against measurements. A measured Sommerfeld coefficient is larger than the bare one, by the electrons' coupling to vibrations and spins.", "at_the_fermi_level_per_ev_and_atom": 0.41}, "run_times": ["r²SCAN ground state and Kubo–Greenwood sums in our DFT code (100 atoms): 152 s on 16 vCPUs (AMD EPYC)."]}